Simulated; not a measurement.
{"formula": "In3GaO6", "space_group": "Ia-3", "property": "a calculation that gave no result", "of": {"calculation": "a search for hops corrected by DFT", "settings": {"ion": "In", "by": "vacancy", "directions": 1}}, "method": {"name": "a search for hops corrected by DFT, for the crystal as relaxed in r²SCAN", "program": "UPET 0.3.1, and the DFT code"}, "notes": ["The remaining notes are on the crystal's structure and ground state.", "The gap of an oxide of Zn, Cd, In or tetravalent Sn in r²SCAN is often half the real one."], "caution": "The crystal's structure or ground state is in some doubt; see the notes after the results.", "structure": {"cell": {"a": 9.935}, "sites": [["In", "24d", 0.2864, 0, 0.25], ["Ga", "8a", 0, 0, 0], ["O", "48e", 0.0868, 0.1331, 0.6291]], "relaxed_in": "r²SCAN", "starting_structure": "an ordered model of a disordered alloy, made by putting other elements into a structure from the Materials Project or the Crystallography Open Database and relaxing it with the learned potential PET-OMat"}, "ground_state": {"method": "r²SCAN", "program": "dft", "energy_above_hull_meV_per_atom": 39, "magnetic_order": "none"}, "notes_on_the_results": {"notes": ["No barrier is given for In by vacancies, since DFT didn't settle the saddle in 10 steps from the learned potential's structure. The search ran in the learned potential PET-MAD, in a supercell of 80 atoms that repeats every 9.9 Å, with the crystal's lattice held. The vacancy is made by removing In³⁺, against a uniform background charge. A real vacancy may take a lower charge than that. Energies are counted from the vacancy's lowest form, and the potential's values, with the same correction for the cell's size, are in brackets. Those come from structures that the potential relaxed and DFT didn't. The hop calculated in r²SCAN is one of 3.79 Å, with its saddle at 1.83 eV (1.54). DFT's steps broke off before they had settled the saddle at 1.83 eV, so that energy is only the last step's, and is no result. The potential's own energies, on structures that it relaxed and DFT didn't, give 1.54 eV. Taken as they stand, DFT's give a path in all three directions at 1.83 eV, which includes −0.22 eV for the cell's size, from structures that the potential relaxed and DFT didn't. That figure comes from a run that broke down, so it is no result. In the supercell the potential has 1.76 eV for the saddle that limits its own easiest path, and on the same structures, with no atom moved, a second potential, PET-OMat, has 1.72 eV.", "The remaining notes are on the crystal's structure and ground state.", "Another structure of this formula, one from Alexandria in space group R-3, lies 19 meV per atom below the crystal."]}, "run_times": {"this_calculation": ["The learned potential PET-MAD, relaxations and nudged elastic bands for a vacancy's hops (79 atoms, at least 2 paths, minima and saddles relaxed again with 319 atoms): 4.3 min on 16 vCPUs (AMD EPYC).", "The learned potential PET-MAD, finite-difference Hessian to precondition DFT's steps, 2 runs (79 atoms): 77 to 79 s each on 4 vCPUs (AMD EPYC).", "r²SCAN single point, 15 runs (79 atoms, 1 k-point, charged cell): 14 to 23 s each on 4 vCPUs (AMD EPYC), summing to 4.1 min.", "Together these used 95 vCPU-minutes."]}}